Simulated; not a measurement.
{"formula": "LaTa(PO4)2(SO4)", "space_group": "Cc", "property": "lattice thermal conductivity", "of": {"temperature_K": 600}, "method": {"name": "the phonons' Boltzmann equation with three-phonon, four-phonon and isotope scattering, and wave-like tunnelling between branches, on forces from r²SCAN", "program": "The DFT code, phono3py 4.13 and FourPhonon 1.3, with our own scripts for the force constants", "known_error": "In our tests near 300 K, some in PBEsol, crystals that were too anharmonic for this method or had imaginary modes came out at 0.3 to 4 times the measured value."}, "notes": ["The crystal is taken as perfectly ordered, and any mixing of its elements on one kind of site, as in a solid solution, would usually lower the conductivity, and greatly if their masses differ widely.", "An element's sites are numbered in the order in which the structure lists them.", "Wavevectors q are in the reciprocal axes of the conventional cell.", "The values leave out spin–orbit coupling.", "The remaining notes are on the crystal's structure and ground state.", "In a wide-gap oxide of Ti, V, Nb, Ta, Mo or W, the gap in r²SCAN is typically 0 to 15% below the measured edge of absorption, by our tests."], "caution": "Some of these results are doubtful; see the notes after them.", "values": {"conductivity_W_per_m_K": null}, "structure": {"cell": {"a": 16.023, "b": 9.001, "c": 9.28, "beta": 126.73}, "sites": [["La", "4a", -0.0049, 0.2486, 0.0025], ["Ta", "4a", 0.2204, 0.26, 0.7788], ["P", "4a", 0.1443, 0.4772, 0.4327], ["P", "4a", 0.4701, 0.3444, 0.0876], ["S", "4a", 0.241, 0.0682, 0.1189], ["O", "4a", 0.0643, 0.438, 0.9315], ["O", "4a", 0.0685, 0.2405, 0.6295], ["O", "4a", 0.103, 0.3611, 0.2898], ["O", "4a", 0.1711, 0.1604, 0.1301], ["O", "4a", 0.2174, 0.4113, 0.9232], ["O", "4a", 0.2191, 0.3985, 0.6221], ["O", "4a", 0.218, 0.0929, 0.6235], ["O", "4a", 0.2239, 0.0906, 0.9427], ["O", "4a", 0.3489, 0.0962, 0.2677], ["O", "4a", 0.3718, 0.252, 0.9364], ["O", "4a", 0.4643, 0.5037, 0.5153], ["O", "4a", 0.4729, 0.3467, 0.2514]], "relaxed_in": "r²SCAN", "starting_structure": "a calculated one from the Materials Project"}, "ground_state": {"method": "r²SCAN", "program": "dft", "energy_above_hull_meV_per_atom": 65, "magnetic_order": "none"}, "notes_on_the_results": {"notes": ["The conductivity isn't settled, since at 600 K the calculated widths of its phonons are on average 33.1% of their frequencies, counting none as over 100%, and we trust this perturbation theory only up to 8%. Without four-phonon scattering, whose calculated rates are unsure once they are so high, the mean width would be 8.8%. The fitted force constants give no imaginary phonon.", "The solution itself came to 0.98 W/(m K), as a mean over directions. That and the figures below may be far off, and count as no values. In our tests, crystals that were too anharmonic mostly came out at 0.4 to 0.9 times their measured conductivities, but CuI at 4 times. The force constants were fitted to the forces in 142 randomly displaced supercells, with Born charges found by perturbation theory with r²SCAN.", "By direction, the solution came to 1.03 W/(m K) along a, 0.94 along b and 1.01 along c, and its principal values are 0.94, 0.98 and 1.03. The lowest lies along b.", "The heat capacity is 2.26 MJ/(m³ K). In displacements as large as classical thermal motion's, the cubic forces are 19% of the harmonic ones. The strongest bonds set that figure, which says little of a loosely held atom. Over all the modes, most of which carry little heat, the phonons' widths are on average 33.1% of their frequencies, and would be 8.8% without four-phonon scattering. Four-phonon collisions make 56% of the scattering of those that carry the heat.", "Half of the heat is carried by phonons below 234 cm⁻¹, and nine tenths below 915, in a spectrum that reaches 1307 and whose widest gap runs from 652 to 831. Half is carried by free paths of over 0.21 nm, in modes that hold 5.0% of the heat capacity. Half is carried by phonons that are faster than 1.4 km/s, and half by those that live longer than 0.23 ps. These medians follow whichever modes still carry the heat, so more scattering can raise them.", "By frequency, in steps of 200 cm⁻¹ from zero, the shares of the heat are 47, 25, 10, 2, 10 and 4%, with 1% above 1200. By branch, counted from the lowest at each wavevector, the first 6 carry 15, 11, 4, 1, 1 and 2%, and the other 96 together 67%.", "These are the 8 modes with the largest shares of the heat on this mesh of 150 wavevectors, each with its number of equivalent wavevectors, its frequency, speed and lifetime, and their joint share: branch 1 at q = (1/3, 0, 0), ×2, 16 cm⁻¹, 2.4 km/s, 3.1 ps, 5.7%; branch 2 at q = (0, 1/5, 0), ×2, 29 cm⁻¹, 3.5 km/s, 0.97 ps, 3.7%; branch 1 at q = (1/15, 0, −1/5), ×2, 23 cm⁻¹, 4.0 km/s, 0.61 ps, 3.1%; branch 2 at q = (1/15, 1/5, −1/5), ×4, 30 cm⁻¹, 3.5 km/s, 0.47 ps, 3.1%; branch 3 at q = (2/5, 0, −1/5), ×2, 35 cm⁻¹, 3.1 km/s, 0.81 ps, 2.7%; branch 1 at q = (2/5, 0, −1/5), ×2, 31 cm⁻¹, 3.4 km/s, 0.52 ps, 2.0%; branch 2 at q = (2/5, 0, −1/5), ×2, 31 cm⁻¹, 3.6 km/s, 0.39 ps, 1.7%; branch 1 at q = (0, 1/5, 0), ×2, 16 cm⁻¹, 2.0 km/s, 0.92 ps, 1.2%. The modes nearest Γ also stand for the longer waves that the mesh misses, so their shares, and those of the lowest frequencies, depend on the mesh. The four-phonon rates are sampled at random, so the lifetime and share of a mode that is scattered mostly that way can be far off.", "It would be 22% higher without four-phonon scattering, the same with one isotope of each element, and the same by relaxation times. Tunnelling between modes gives 94% of it, or 0.93 W/(m K), which is left out of the shares of the heat above. In grains of 100 nm, whose walls scatter every phonon, it is 0.98 W/(m K), or 100% as much. That includes 0.93 W/(m K) of tunnelling, which was calculated again with the walls' scattering added to the modes' widths. Of the heat in those grains, tunnelling aside, half is carried below 238 cm⁻¹ and nine tenths below 916, and the lowest three branches carry 29%. With tunnelling, the conductivity within such a grain is 1.03 W/(m K) along a, 0.94 along b and 1.01 along c. Tunnelling isn't calculated again for the mean values without four-phonon scattering and with one isotope of each element, but is held at 0.93 W/(m K).", "By the fitted force constants, the lowest optical mode at Γ is 43 cm⁻¹, with 71% of its kinetic energy on O (21% on O9 and 17% on O4) and 25% on La; and the lowest mode of the waves that double the cell, at the zone-boundary point q = (1, 0, 0), is 21 cm⁻¹, with 56% of its kinetic energy on O (19% on O9), 27% on La and 10% on S. Under 40 cm⁻¹ the fit can be off by tens of cm⁻¹, and can hide a weak instability. A mode can be low because its atoms are heavy, so these shares needn't show which atom is held most loosely.", "At 600 K its phonons are strongly damped. Heat then also shifts their frequencies, which is left out, and can change the value by a third or more. The widths and the four-phonon share may be too high, and the conductivity too low, since the crystal has stiff bonds, with phonons up to 1307 cm⁻¹, and where such bonds swing, as in a molecular ion, this method can overstate four-phonon scattering.", "In its harmonic spectrum, by frozen waves, a mode at Γ or on the zone's boundary is too soft, beside the calculation's noise, to be sure of its frequency or that it's real.", "The remaining notes are on the crystal's structure and ground state.", "The crystal's relaxation moved far from the starting structure."]}, "run_times": {"this_property": ["Drawing of randomly displaced supercells: 7 s on 4 vCPUs (AMD EPYC).", "r²SCAN single point, 127 runs: from 18 s (102 atoms, 2 k-points) to 11 min (170 atoms, 4 k-points) on 4 vCPUs, summing to 2.8 h.", "r²SCAN single point, 15 runs: from 9 s (102 atoms, 2 k-points) to 73 s (170 atoms, 4 k-points) on 16 vCPUs, summing to 7.7 min.", "r²SCAN single point, 4 runs: from 4 s (136 atoms, 4 k-points) to 4 s (170 atoms, 4 k-points) on one H100 GPU, summing to 15 s.", "r²SCAN DFPT permittivity and Born charges with their ground state (34 atoms, 16 k-points, further k-points of its own for the field's response): 62 s on 16 vCPUs (Intel Xeon).", "phono3py and FourPhonon, phonon Boltzmann transport with three-phonon scattering and randomly sampled four-phonon processes, after a fit of force constants to given forces (34 atoms, 150 three-phonon q-points): 21 min on 32 vCPUs (Intel Xeon).", "Together these used 25 vCPU-hours and 15 s of an H100."]}}